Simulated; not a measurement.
{"formula": "LaGaO3", "space_group": "Pnma", "property": "point defect", "of": {"defect": "Zr on La's site"}, "method": {"name": "HSE06 supercell at one k-point, with the atoms held where r²SCAN left them after a search in PBEsol, and corrected for its size", "program": "VASP 6.6.1, with our DFT code for the band gap and the permittivities, and pydefect 0.10.1 for the correction", "known_error": "Twenty donors' levels were 0.13 eV from measured ones on average, but the eight deeper than 0.1 eV were 0.3 off and the worst 1.2."}, "notes": ["Charges from +1 to −1 were calculated, in a supercell of 80 atoms whose images lie 11.0 Å apart. There, at one mean-value k-point, away from Γ, VASP relaxed nine defect structures with PBEsol, and then, with r²SCAN, the best at each charge that the defect held. A relaxation stops, often at its first step in the second functional, once it is predicted to gain under 4 meV more in the first or 8 meV in the second, and that gain is counted. One that runs out of steps may have up to 50 meV left. The size correction (after Kumagai and Oba) uses a static permittivity of 25 to 31 by axis.", "The remaining notes are on the crystal's structure and ground state.", "The gap in r²SCAN is typically 20 to 30% too narrow, by our tests."], "caution": "Some of these results are doubtful; see the notes after them.", "values": {"host_band_gap_eV": 5.42, "stable_charges": null, "transition_levels": [{"charges": "+1/0", "above_valence_band_eV": null, "below_conduction_band_eV": null}, {"charges": "0/-1", "above_valence_band_eV": null, "below_conduction_band_eV": null}]}, "structure": {"cell": {"a": 5.501, "b": 7.782, "c": 5.523}, "sites": [["La", "4c", 0.0203, 0.25, 0.4947], ["Ga", "4a", 0, 0, 0], ["O", "4c", -0.0086, 0.25, 0.9307], ["O", "8d", 0.2262, 0.5371, 0.7267]], "relaxed_in": "r²SCAN", "starting_structure": "a measured one from the Crystallography Open Database"}, "ground_state": {"method": "r²SCAN", "program": "our DFT code", "energy_above_hull_meV_per_atom": 0, "magnetic_order": "none"}, "notes_on_the_results": {"notes": ["VASP then ran HSE06 on three of the defect's structures and on the perfect cell, with the atoms held. Those are the states that were stable in r²SCAN or might become so, and the hybrid hasn't tested any other charge. The valence-band top is the perfect cell's highest level, moved by r²SCAN's step from its k-point to the true top, and the gap of 5.4 eV is HSE06's by our DFT code.", "As the Fermi level rises through the gap, the defect's charge seems to go from +1 to 0, then −1. (+1/0) isn't settled: at a charge of 0, the study in r²SCAN, with self-interaction taken out, traps its electron, and the hybrid binds it less than that study does, and by under 0.6 eV if at all, on a structure from that study. Whatever that state's energy, the charges +1 and −1 cross 5.17 eV above the valence-band top and 0.25 eV below the conduction-band bottom, so the donor level is at least that deep. (0/−1) isn't settled: at a charge of 0, the study in r²SCAN, with self-interaction taken out, traps its electron, and the hybrid binds it less than that study does, and by under 0.6 eV if at all, on a structure from that study. The charge of −1 may not be stable at all, since the state at a charge of 0 may lie lower.", "Counting from the valence-band top, the study from r²SCAN's energies, in the same gap, has (+1/0) at 4.60 eV. That study's energy at a charge of 0 isn't plain r²SCAN's, whose self-interaction tends to spread a carrier. The trapped electron's energy is taken from its orbital, as calculated in the same structure without that carrier.", "At a charge of +1, it has 8 O at 2.16 to 2.77 Å, where La had 9 O at 2.41 to 2.94 Å (of which 1 O is now 3.38 Å away), and lies 0.3 Å off the site. At a charge of −1, it has 7 O at 1.91 to 2.99 Å, where La had 9 O at 2.41 to 2.94 Å (of which 2 O are now 3.19 to 3.39 Å away), and lies 0.4 Å off the site, and one O atom has moved 1.1 Å towards the defect's site.", "With self-interaction taken out, the study in r²SCAN traps an electron 0.82 eV from the conduction-band bottom, at a charge of 0. Methods can differ by half an eV or more on such a carrier, even on one structure.", "Where Zr has a partly filled d or f shell, its levels are less sure, since its structures and spins are r²SCAN's, and a hybrid too can misplace such a shell. At a charge of −1 the extra electrons spread widely from each of the search's usual starting structures that settled in PBEsol, whose conduction band lies too low. So four distorted starting structures were relaxed again at a k-point where that band lies 0.60 eV higher. The lowest structure that kept those electrons localised was relaxed in r²SCAN at the usual k-point, and kept them there too.", "These further numbers aren't settled. A state at a charge of 0 isn't counted, since a carrier is bound less than in r²SCAN with its self-interaction taken out. If it is counted, then by HSE06's own states, at +1, 0 and −1, (+1/0) lies 0.39 eV below the conduction-band bottom, and (0/−1) lies 0.11 eV below the conduction-band bottom.", "Places off the site weren't searched at a charge of +1, and so small an ion may lie lower at one. Only the nearest neighbours are listed, so longer bonds may be left out.", "HSE06 often makes so wide a gap too narrow, by a few tenths of an eV or, in the widest, by over 2 eV, so levels may lie further from one edge or both than is given, and one just inside the true gap may be missed."]}, "run_times": {"this_property": ["Our DFT code, r²SCAN single point (20 atoms, 36 k-points): 8 s on 4 vCPUs (AMD EPYC).", "Our DFT code, HSE06 single point with band energies (20 atoms, 24 k-points, bands at 4 k-points): 86 s on 16 vCPUs (AMD EPYC).", "Our DFT code, r²SCAN single point with band energies (20 atoms, 72 k-points, bands at 4 k-points): 15 s on 4 vCPUs (AMD EPYC).", "Our DFT code, r²SCAN DFPT Γ-point phonons, permittivity and Born charges with their ground state (20 atoms, 36 k-points, further k-points of its own for the field's response): 46 s on 16 vCPUs (AMD EPYC).", "pydefect, finite-size charge corrections, 17 runs: 2 to 4 s each on 4 vCPUs, summing to 44 s.", "Its runs, timed or not, include those on the perfect crystal, and the semilocal search for the defect's structures."]}}